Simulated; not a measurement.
{"material": "amorphous SiO₂/largely crystalline HfO₂ with an oxide layer of 75% La and 25% Sn", "family": "dipole layers between amorphous silica and largely crystalline hafnia", "design": {"dopant": "Sn", "codopant": "La", "share": 75}, "added_cations_1e14_per_cm2": {"La": 5.44, "Sn": 1.81}, "method": "Learned potentials made this structure. NEP89 quenched the two films, and PET-MAD relaxed them, and then, with every mass set to 25 u, melted the middle of the stack at 5000 K, held it at 3200 K for 4.5 ps, cooled it to 1400 K in 9 ps and then to 100 K, and relaxed it. r²SCAN at 500 eV (PAW, Γ point, dipole correction) then relaxed it for up to 12 steps, towards 0.12 eV/Å. Atoms tagged 0 stayed where the potentials put them, and those tagged 2 moved as one body. The undoped stacks' and crystalline oxides' values were calculated beforehand in the DFT code, with the same PAW files. A threshold shift is the vacuum step of a blank, which is the same stack with a layer of HfO₂, less this stack's.", "check_against_measurements": "This method missed its check: for six elements, differences between mean shifts were 0.32 V off, where 0.25 was allowed and predicting no change gives 0.44. That supports a large change's direction, and not its size. The other quantities are unchecked. No measured shift was compared for Sn.", "limits": "There is no silicon channel, gate metal or fixed charge, and the layer was put at the interface by hand. The potentials have no explicit long-range electrostatics. PET-MAD's energies favour large dipoles more than r²SCAN's do, so it probably exaggerates differences between layers. The slab's free faces can set its gap. The melt's height is fixed by an assumed volume for each oxide, which the added thickness mostly repeats.", "note": "This is one small glass. Its step scatters from glass to glass by 0.6 to 1.2 V, depending on the layer, so only the mean of many is a prediction. A state's shares are as the DFT code divides it among the atoms, and another division would give other shares.", "zero_of_the_shifts": "The blank only adds HfO₂ to HfO₂, which should shift nothing, yet its vacuum step lies 0.26 ± 0.05 V from that of the stack with no layer, for an unknown cause. So the zero of these shifts is unsure by about that much, and those from the blank were mostly more negative than the measured ones.", "threshold_shift_of_all_cells_V": {"mean": -0.511, "standard_error": 0.065, "cells": 123, "mean_from_the_stack_with_no_layer": -0.237}, "r2SCAN": {"vacuum_step_hafnia_less_silica_eV": -0.608, "slab_gap_eV": 3.851, "highest_filled_state_shares": {"O": 0.95, "Si": 0.0, "Hf": 0.04, "Sn": 0.0, "La": 0.0}, "lowest_empty_state_shares": {"O": 0.59, "Si": 0.03, "Hf": 0.06, "Sn": 0.28, "La": 0.04}, "threshold_shift_V": -1.052, "largest_force_left_eV_per_angstrom": 0.118, "dopants": {"La": {"effective_coordination_number": 5.08, "oxygen_bond_angstrom": 2.423, "share_of_its_oxygens_on_Si": 0.29, "share_of_its_oxygens_on_Hf": 0.62}, "Sn": {"effective_coordination_number": 5.22, "oxygen_bond_angstrom": 2.046, "share_of_its_oxygens_on_Si": 0.33, "share_of_its_oxygens_on_Hf": 0.56}}, "Si_O_Si_bridges": 43, "oxygens_on_one_Si": 10, "O_O_bonds": 0}, "structure_from_the_learned_potentials": {"cell_angstrom": [10.5, 10.5, 29.0], "elements": "O O O O O O Si O O O O Si O Si O O O O O O Si Si O O O Si O O Si Si O O Si O O O Si Si O O O Si O Si O Si O O O O O Si Si Si O O Si Si O Si O Si O Si O O O Si O O O Si O Hf Hf O O Hf O Hf Hf O O Hf O O Hf O O O O O Hf Hf Hf O O O O O O Hf O Hf O O O Hf O Hf O Hf Hf Hf O O Hf O O O O O O Hf O O O O O O O O Hf O O O Hf Hf O O Hf Hf O O O Sn Sn La O La La La O O O La O O O La O O O O O", "tags": "011100101001001010101011100101000010110010110100011001110010010011011101122211221122222221111111222122221222111221111121211112221121122121222111111111111111111111111", "positions_angstrom": [[5.513, 0.102, 5.389], [5.928, 0.954, 12.259], [7.884, 4.846, 11.216], [6.277, 7.112, 10.19], [1.048, 9.253, 6.152], [4.401, 6.578, 8.277], [4.319, 3.647, 9.511], [0.268, 1.223, 5.348], [3.228, 0.796, 12.311], [9.171, 1.807, 7.334], [7.974, 6.078, 5.22], [4.528, 1.789, 12.105], [6.774, 4.021, 6.198], [9.333, 6.546, 7.961], [10.33, 8.84, 14.307], [2.059, 8.61, 8.466], [9.672, 0.888, 9.863], [5.366, 3.629, 8.28], [9.422, 6.461, 9.571], [2.837, 3.448, 8.839], [5.156, 7.67, 9.197], [8.251, 4.642, 5.998], [4.194, 4.997, 10.431], [10.284, 5.676, 12.041], [4.656, 2.811, 13.339], [6.03, 10.327, 8.403], [4.247, 4.987, 6.235], [6.498, 0.087, 9.906], [10.263, 1.562, 8.486], [2.478, 8.265, 10.002], [8.074, 7.434, 7.407], [4.642, 2.486, 5.981], [9.298, 1.867, 5.714], [9.106, 3.44, 5.276], [0.469, 0.689, 12.24], [2.879, 0.58, 5.888], [0.104, 9.753, 15.597], [2.838, 5.417, 11.247], [4.71, 0.629, 7.862], [7.489, 8.835, 5.293], [0.08, 8.752, 16.912], [4.408, 0.924, 6.272], [2.142, 6.766, 10.568], [1.882, 0.433, 11.455], [7.22, 0.104, 7.349], [6.691, 7.369, 11.743], [5.75, 8.758, 8.166], [9.016, 5.047, 7.388], [2.831, 7.26, 6.332], [9.145, 2.451, 12.221], [1.832, 9.39, 10.98], [1.318, 0.357, 6.268], [1.547, 7.996, 7.059], [1.639, 3.076, 9.838], [8.304, 7.319, 11.816], [1.814, 4.111, 11.091], [7.268, 7.373, 5.973], [4.265, 6.544, 6.655], [6.324, 8.941, 12.117], [5.257, 3.793, 6.667], [1.049, 0.831, 7.805], [6.783, 10.347, 11.462], [5.643, 7.14, 6.013], [7.098, 10.354, 5.738], [4.608, 2.478, 10.63], [4.078, 8.446, 10.134], [0.276, 7.023, 7.341], [9.515, 1.082, 11.496], [8.34, 10.494, 11.879], [0.251, 3.044, 9.04], [8.124, 0.929, 5.076], [9.018, 5.975, 11.101], [2.945, 7.985, 14.0], [0.341, 2.049, 23.493], [0.342, 7.304, 23.492], [5.594, 3.202, 23.915], [7.738, 8.754, 16.654], [4.972, 2.183, 15.323], [9.095, 8.453, 23.916], [9.092, 9.889, 22.388], [0.083, 1.299, 19.898], [9.104, 10.254, 20.219], [2.086, 8.451, 23.918], [7.341, 7.305, 23.497], [7.341, 0.8, 21.907], [3.841, 0.799, 21.905], [2.092, 4.638, 22.395], [5.592, 8.453, 23.924], [9.092, 6.011, 23.865], [5.616, 4.977, 20.337], [1.947, 2.066, 19.269], [10.415, 7.929, 19.271], [1.992, 4.568, 16.607], [1.655, 8.844, 18.66], [7.197, 1.156, 19.857], [9.122, 5.199, 20.161], [7.345, 3.526, 22.1], [3.841, 6.051, 21.91], [0.344, 6.042, 21.912], [5.726, 4.891, 14.99], [0.343, 3.516, 22.103], [3.841, 7.302, 23.496], [5.588, 0.762, 23.862], [2.09, 9.887, 22.387], [0.409, 0.231, 18.253], [0.341, 8.766, 22.093], [2.094, 6.009, 23.866], [5.593, 4.642, 22.391], [6.939, 1.747, 14.957], [3.891, 1.118, 19.803], [5.505, 10.146, 20.157], [5.591, 9.89, 22.392], [9.095, 4.64, 22.394], [7.29, 5.908, 19.587], [5.23, 6.602, 18.439], [8.929, 2.29, 19.425], [1.924, 1.463, 17.25], [5.533, 2.212, 19.752], [2.089, 3.198, 23.923], [3.541, 5.751, 15.919], [3.842, 3.525, 22.106], [0.774, 5.441, 17.864], [2.033, 4.78, 20.341], [3.769, 5.706, 19.731], [7.62, 7.836, 19.146], [9.09, 0.759, 23.86], [3.842, 8.773, 22.107], [0.341, 0.792, 21.908], [9.52, 0.48, 15.588], [7.474, 0.251, 18.133], [7.34, 6.052, 21.912], [1.091, 4.938, 14.852], [8.945, 9.127, 18.279], [9.092, 3.201, 23.92], [5.59, 6.011, 23.865], [3.051, 2.695, 16.021], [7.342, 2.056, 23.49], [0.476, 6.011, 19.71], [7.341, 8.773, 22.106], [2.09, 0.757, 23.859], [3.84, 2.052, 23.491], [5.322, 4.97, 17.029], [2.186, 10.038, 20.221], [7.278, 4.948, 17.827], [0.57, 2.856, 16.646], [3.47, 9.194, 15.453], [4.482, 6.446, 14.251], [0.838, 6.884, 13.615], [2.403, 7.213, 19.56], [5.633, 8.84, 17.983], [0.204, 2.957, 14.116], [8.248, 2.822, 16.83], [1.904, 1.541, 10.298], [3.1, 5.692, 12.801], [3.652, 0.545, 17.927], [7.192, 3.891, 13.141], [3.611, 4.499, 18.118], [5.757, 3.002, 16.951], [5.937, 6.427, 12.8], [7.371, 9.925, 14.835], [1.675, 10.446, 15.666], [3.128, 8.556, 17.295], [5.241, 8.056, 15.368], [8.806, 3.791, 14.796], [4.761, 0.202, 15.314]]}, "structure_after_r2SCAN": {"cell_angstrom": [10.5, 10.5, 29.0], "elements": "O O O O O O Si O O O O Si O Si O O O O O O Si Si O O O Si O O Si Si O O Si O O O Si Si O O O Si O Si O Si O O O O O Si Si Si O O Si Si O Si O Si O Si O O O Si O O O Si O Hf Hf O O Hf O Hf Hf O O Hf O O Hf O O O O O Hf Hf Hf O O O O O O Hf O Hf O O O Hf O Hf O Hf Hf Hf O O Hf O O O O O O Hf O O O O O O O O Hf O O O Hf Hf O O Hf Hf O O O Sn Sn La O La La La O O O La O O O La O O O O O", "tags": "011100101001001010101011100101000010110010110100011001110010010011011101122211221122222221111111222122221222111221111121211112221121122121222111111111111111111111111", "positions_angstrom": [[5.513, 0.102, 5.389], [5.893, 0.992, 12.268], [7.698, 4.885, 11.063], [6.334, 7.164, 10.12], [1.048, 9.253, 6.152], [4.401, 6.578, 8.277], [4.317, 3.642, 9.515], [0.268, 1.223, 5.348], [3.216, 0.719, 12.263], [9.171, 1.807, 7.334], [7.974, 6.078, 5.22], [4.459, 1.794, 12.128], [6.774, 4.021, 6.198], [9.333, 6.546, 7.961], [10.147, 9.193, 14.008], [2.059, 8.61, 8.466], [9.659, 0.848, 9.818], [5.366, 3.629, 8.28], [9.422, 6.468, 9.562], [2.837, 3.448, 8.839], [5.151, 7.674, 9.193], [8.251, 4.642, 5.998], [4.164, 5.01, 10.408], [10.169, 5.507, 11.976], [4.46, 2.838, 13.326], [6.03, 10.327, 8.403], [4.247, 4.987, 6.235], [6.479, 0.179, 9.882], [10.263, 1.562, 8.486], [2.46, 8.268, 9.993], [8.074, 7.434, 7.407], [4.642, 2.486, 5.981], [9.298, 1.867, 5.714], [9.106, 3.44, 5.276], [0.437, 0.76, 12.172], [2.879, 0.58, 5.888], [-0.033, 10.135, 15.265], [2.791, 5.435, 11.191], [4.71, 0.629, 7.862], [7.489, 8.835, 5.293], [-0.052, 9.165, 16.598], [4.408, 0.924, 6.272], [2.062, 6.762, 10.488], [1.844, 0.434, 11.43], [7.22, 0.104, 7.349], [6.706, 7.428, 11.68], [5.75, 8.758, 8.166], [9.016, 5.047, 7.388], [2.831, 7.26, 6.332], [9.08, 2.555, 12.008], [1.756, 9.38, 10.951], [1.318, 0.357, 6.268], [1.547, 7.996, 7.059], [1.64, 3.06, 9.823], [8.321, 7.287, 11.798], [1.79, 4.103, 11.077], [7.268, 7.373, 5.973], [4.265, 6.544, 6.655], [6.341, 8.996, 12.029], [5.257, 3.793, 6.667], [1.049, 0.831, 7.805], [6.762, 10.421, 11.425], [5.643, 7.14, 6.013], [7.098, 10.354, 5.738], [4.59, 2.482, 10.642], [4.061, 8.417, 10.15], [0.276, 7.023, 7.341], [9.489, 1.142, 11.438], [8.309, 10.574, 11.861], [0.247, 3.04, 9.036], [8.124, 0.929, 5.076], [8.917, 5.895, 11.033], [2.751, 8.285, 13.683], [0.062, 2.574, 23.124], [0.063, 7.829, 23.122], [5.315, 3.728, 23.546], [7.588, 9.138, 16.332], [4.665, 2.405, 15.467], [8.816, 8.979, 23.547], [8.813, 10.414, 22.018], [-0.168, 1.785, 19.527], [8.827, 10.769, 19.86], [1.808, 8.977, 23.548], [7.062, 7.831, 23.127], [7.062, 1.325, 21.538], [3.562, 1.325, 21.536], [1.813, 5.164, 22.025], [5.313, 8.979, 23.555], [8.813, 6.537, 23.496], [5.348, 5.458, 19.976], [1.682, 2.514, 18.859], [10.137, 8.407, 18.953], [1.74, 5.043, 16.314], [1.392, 9.29, 18.328], [6.949, 1.626, 19.482], [8.838, 5.689, 19.824], [7.066, 4.051, 21.731], [3.563, 6.576, 21.54], [0.066, 6.568, 21.543], [5.478, 5.182, 14.82], [0.064, 4.042, 21.733], [3.562, 7.827, 23.127], [5.31, 1.287, 23.492], [1.812, 10.412, 22.017], [0.128, 0.687, 17.896], [0.062, 9.292, 21.724], [1.815, 6.535, 23.497], [5.314, 5.168, 22.021], [6.686, 2.21, 14.877], [3.675, 1.626, 19.399], [5.216, 10.652, 19.743], [5.312, 10.416, 22.023], [8.816, 5.166, 22.024], [7.015, 6.438, 19.266], [4.97, 7.091, 18.146], [8.673, 2.774, 19.053], [1.627, 1.921, 16.854], [5.292, 2.704, 19.522], [1.811, 3.724, 23.554], [3.319, 6.207, 15.715], [3.563, 4.05, 21.736], [0.463, 5.885, 17.538], [1.742, 5.267, 19.989], [3.49, 6.19, 19.398], [7.373, 8.358, 18.835], [8.812, 1.284, 23.491], [3.564, 9.299, 21.738], [0.062, 1.318, 21.539], [9.378, 0.844, 15.311], [7.222, 0.703, 17.753], [7.062, 6.578, 21.543], [0.844, 5.562, 14.6], [8.739, 9.601, 17.926], [8.813, 3.727, 23.55], [5.311, 6.537, 23.495], [2.755, 3.202, 15.625], [7.063, 2.581, 23.12], [0.184, 6.487, 19.364], [7.062, 9.299, 21.736], [1.811, 1.282, 23.489], [3.562, 2.577, 23.121], [5.095, 5.386, 16.816], [1.949, 10.552, 19.816], [7.072, 5.491, 17.509], [0.33, 3.328, 16.304], [3.299, 9.51, 15.113], [4.299, 6.732, 14.045], [0.608, 7.321, 13.196], [2.117, 7.675, 19.204], [5.462, 9.296, 17.599], [0.054, 3.606, 13.628], [8.09, 3.392, 16.549], [1.922, 1.525, 10.256], [3.011, 5.795, 12.716], [3.604, 1.409, 17.383], [6.823, 4.053, 13.059], [3.34, 4.934, 17.846], [5.568, 3.446, 16.88], [5.817, 6.54, 12.659], [7.256, 10.443, 14.6], [1.522, 10.839, 15.287], [2.936, 9.205, 17.034], [5.022, 8.332, 15.097], [8.594, 4.2, 14.451], [4.698, 0.422, 15.136]]}, "run_times": ["melt and quench of 2 cells with the learned potential PET-MAD, 64 runs (165 atoms): 2,073 to 5,273 s each on 4 vCPUs (AMD EPYC, Intel Xeon).", "r²SCAN relaxation, 128 runs (165 atoms): 131 to 2,076 s each on 16 vCPUs (AMD EPYC, Intel Xeon).", "HSE06 single point, 4 runs (165 atoms): 405 to 463 s each on 16 vCPUs (AMD EPYC)."]}